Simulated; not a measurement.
{"subject": "InP with Bi on 1.56% of the P sites (3.1×10²⁰ cm⁻³)", "series": ["Dopants on 1.56% of the P sites of InP (3.1×10²⁰ cm⁻³)", "Bi on P in InP"], "host": {"name": "InP", "space_group": "F-43m", "conventional_vectors_ang": {"a": [5.886, 0.0, 0.0], "b": [0.0, 5.886, 0.0], "c": [0.0, 0.0, 5.886]}, "about": "Its lattice was relaxed beforehand in our DFT code, with r²SCAN+rVV10.", "conduction_edge_at": "Γ", "valence_edge_at": "Γ"}, "cell": {"about": "One neutral dopant in a periodic cell with the undoped lattice, so the dopants form an ordered array, all of them substitutional, with no pairs, clusters or compensating defects. It doesn't show whether so much can be dissolved, or how much of it would be active in a real sample. In particular, one neutral dopant can't form a negative DX centre by taking another's electron.", "formula": "In64P63Bi", "nearest_dopants_apart_ang": 16.6, "vectors_ang": [[0.0, 11.771, 11.771], [11.771, 0.0, 11.771], [11.771, 11.771, 0.0]]}, "structure": {"method": "r²SCAN in VASP 6.6.1 (our patched build), on a k-mesh of 3×3×3, through Γ, with our own optimiser. PBEsol first relaxed 6 starts with no symmetry in a cell of 64 atoms: the dopant on its site, with its neighbours moved out or in, with a bond broken in either of two ways, and shaken. r²SCAN then relaxed the lowest few there, each with the symmetry that it nearly had, and the best once more with no symmetry and a bond stretched. The lowest, and up to three others that might be lower at this concentration, were then relaxed in this cell. A form with less symmetry is taken only if it's lower by about 0.03 eV. In r²SCAN, a dopant whose valence differs from the replaced atom's began with a moment, and unless one is given lost it, or was lower without it. A hybrid's own relaxation, which wasn't run, might trap a carrier that this leaves free.", "site": "P site, beside 4 In", "point_group": "-43m", "keeps_the_site's_symmetry": true, "dopant's_move_ang": 0.0, "bonds_ang": ["In 2.785", "In 2.785", "In 2.785", "In 2.785"], "the_replaced_atom's_bonds_ang": ["In 2.549", "In 2.549", "In 2.549", "In 2.549"], "atoms_near_the_dopant_ang": ["Bi 0.000 0.000 0.000", "In -1.608 1.608 1.608", "In 1.608 -1.608 1.608", "In -1.608 -1.608 -1.608", "In 1.608 1.608 -1.608"]}, "lattice_strain": {"method": "r²SCAN in VASP 6.6.1 (our patched build): the doped cell's stress, less the undoped cell's and corrected for the plane waves' cutoff and the forces left on its atoms, over the host's stiffness. This is the strain that would free the cell, to first order, averaged over the dopant's orientations. It includes the free carriers' own effect. The bands below are at the undoped lattice, and the gap's further change is the undoped host's under this strain, in r²SCAN.", "known_error": "Against measured lattices, for 17 dopants in Si, Ge, diamond, GaAs, GaSb and two oxides, the median error in the strain over the dopants' density was 0.25 Å³, or 9%, with every sign right, which passed our check. In those oxides, Nb's in SrTiO₃ was 1% too large, and Sn's in In₂O₃ 37% too small. It has no layered host.", "mean_linear_strain_percent": 0.208, "linear_strain_over_the_dopants'_density_ang3": 6.8, "gap's_further_change_eV": -0.037}, "bands": {"method": "Each method is a self-consistent run in VASP 6.6.1 (our patched build) on the structure above, with a Gaussian smearing of 0.08 eV and no spin–orbit coupling. Our own script unfolds its orbitals by projecting them on the host's Bloch states. A doped cell's band edge is where most of the weight of the host's edge state has gone, so the dopant's own states may lie in the gap beyond it. Where the dopant splits degenerate states, an edge or valley is the mean of those that fold onto one k-point of the cell. Changes are from the same cell with no dopant, and an edge's own shift is against the mean potential at the cores of the host's atoms beyond the dopant's neighbours. A share on an atom is that of the weight within all the atoms' spheres. Carriers count as free where over half of their orbital (or 35%, if that gives a whole number of them) lies on the host's few states nearest the edge, or nearly all on its nearest dozen, and the edge itself holds some. Two filled orbitals that share one such state evenly count as one. The plane waves reach 330 eV, with the PAW files Bi_d_GW, In_d_GW and P_GW. The array folds host states near the conduction edge onto each other, and the dopant's self-consistent potential mixes them. The scattering potential is the root-mean-square matrix element between those that first become nearly level, about 0.88 eV from the edge and 0.93 Å⁻¹ apart, times the cell's volume. Where a second band is nearly level at the same wavevector, the mean includes the element with it too, which may be zero by symmetry. In the Born approximation the rate of scattering between them goes as its square. It isn't a mobility, and says nothing of scattering between other states. It's left out where the dopant mixes them strongly with further levels.", "known_error": "For 11 isovalent dopants in tetrahedral hosts and In₂O₃, HSE06's change of gap, with the lattice free, always had the measured sign, and a median error of 0.02 eV, or 18% (15 to 34% in the meta-GGAs). It missed our check on the differences between one host's dopants. In our tests on F in ZnO and Al in Si, a cutoff of 620 eV with finer grids moved the meta-GGAs' change of gap, Fermi level and mass by at most 1%. For Al in 54 atoms of Si, a finer k-mesh moved HSE06's by 3%, 1% and under 1%. The array's shape matters. For 147 dopants in two shapes of cell, scaled to one concentration, r²SCAN's change of gap differed by a median of 0.012 eV (28% of it), and for one in ten by over 0.04 eV, or more than its own size. ", "r²SCAN, a meta-GGA": {"k_mesh": "3×3×3, through Γ", "spin": "It was run without spin.", "outcome": "It gives no free carriers.", "gap_change_eV": -0.07, "conduction_edge": {"shift_eV": 0.007, "weight_kept_percent": 99, "on_the_dopant_percent": 0.4}, "valence_edge": {"shift_eV": 0.077, "weight_kept_percent": 86, "on_the_dopant_percent": 7.9, "split_between": [{"shift_eV": -0.302, "weight_percent": 13}, {"shift_eV": 0.077, "weight_percent": 86}]}, "gap_between_the_cell's_filled_and_empty_bands_at_the_k_points_run_eV": 1.006, "conduction_band_at_the_level_that_one_electron_for_each_dopant_would_reach": {"slope_over_the_undoped_band's": 1.01, "at_each_pair_of_k_points": [1.0, 1.0, 1.03, 1.0], "with_only_the_seven_nearest_put_down_to_the_array": 1.01, "with_the_array's_own_slowing": 1.0, "weight_kept_percent": 98, "on_the_dopant_percent": 0.3, "on_the_replaced_atom_when_undoped_percent": 0.6}, "scattering_potential_for_electrons_eV_ang3": 44.0}, "TASK, a meta-GGA made for band gaps": {"k_mesh": "3×3×3, through Γ", "spin": "It was run without spin.", "outcome": "It gives no free carriers.", "gap_change_eV": -0.087, "conduction_edge": {"shift_eV": 0.003, "weight_kept_percent": 99, "on_the_dopant_percent": 0.4}, "valence_edge": {"shift_eV": 0.09, "weight_kept_percent": 84, "on_the_dopant_percent": 8.9, "split_between": [{"shift_eV": -0.309, "weight_percent": 14}, {"shift_eV": 0.09, "weight_percent": 84}]}, "gap_between_the_cell's_filled_and_empty_bands_at_the_k_points_run_eV": 1.727, "conduction_band_at_the_level_that_one_electron_for_each_dopant_would_reach": {"slope_over_the_undoped_band's": 1.01, "at_each_pair_of_k_points": [1.0, 1.0, 1.02, 1.0], "with_only_the_seven_nearest_put_down_to_the_array": 1.01, "with_the_array's_own_slowing": 1.0, "weight_kept_percent": 98, "on_the_dopant_percent": 0.4, "on_the_replaced_atom_when_undoped_percent": 0.7}, "scattering_potential_for_electrons_eV_ang3": 47.0}, "LAK, a meta-GGA made for gaps and bonding": {"k_mesh": "3×3×3, through Γ", "spin": "It was run without spin.", "outcome": "It gives no free carriers.", "gap_change_eV": -0.105, "conduction_edge": {"shift_eV": 0.005, "weight_kept_percent": 99, "on_the_dopant_percent": 0.5}, "valence_edge": {"shift_eV": 0.11, "weight_kept_percent": 76, "on_the_dopant_percent": 12.0, "split_between": [{"shift_eV": -0.24, "weight_percent": 22}, {"shift_eV": 0.11, "weight_percent": 76}]}, "gap_between_the_cell's_filled_and_empty_bands_at_the_k_points_run_eV": 1.493, "conduction_band_at_the_level_that_one_electron_for_each_dopant_would_reach": {"slope_over_the_undoped_band's": 1.01, "at_each_pair_of_k_points": [1.0, 1.0, 1.02, 1.0], "with_only_the_seven_nearest_put_down_to_the_array": 1.01, "with_the_array's_own_slowing": 1.0, "weight_kept_percent": 98, "on_the_dopant_percent": 0.3, "on_the_replaced_atom_when_undoped_percent": 0.6}, "scattering_potential_for_electrons_eV_ang3": 39.0}, "no_result": {"HSE06": "It wasn't run in this cell."}, "agreement": "The methods agree on the number of free carriers. At the undoped lattice the gap narrows in r²SCAN, TASK and LAK."}, "run_times": ["PBEsol relaxation of a doped cell in VASP, 6 runs (64 atoms): 183 to 421 s each on 8 vCPUs (AMD EPYC, Intel Xeon).", "r²SCAN relaxation of a doped cell in VASP (64 atoms): 1,067 s on 16 vCPUs (AMD EPYC).", "r²SCAN relaxation of a doped cell in VASP, 2 runs (64 to 128 atoms): 2,063 to 2,853 s each on 32 vCPUs (Intel Xeon).", "r²SCAN bands of the doped cell in VASP (128 atoms): 2,455 s on 32 vCPUs (Intel Xeon).", "r²SCAN bands of the undoped cell in VASP (128 atoms): 4,084 s on 32 vCPUs (AMD EPYC).", "TASK bands of the doped cell in VASP (128 atoms): 5,289 s on 32 vCPUs (AMD EPYC).", "TASK bands of the undoped cell in VASP (128 atoms): 3,160 s on 32 vCPUs (AMD EPYC).", "LAK bands of the doped cell in VASP (128 atoms): 5,790 s on 32 vCPUs (AMD EPYC).", "LAK bands of the undoped cell in VASP (128 atoms): 3,393 s on 32 vCPUs (AMD EPYC).", "r²SCAN stress of the doped cell in VASP (128 atoms): 4,214 s on 32 vCPUs (AMD EPYC).", "r²SCAN stress of the undoped cell in VASP (128 atoms): 2,832 s on 32 vCPUs (AMD EPYC)."]}